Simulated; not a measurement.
{"formula": "Co2IrNb4Se12", "space_group": "C2/m", "property": "relaxed structure and formation energy", "method": {"name": "r²SCAN+rVV10", "program": "dft", "known_error": "On layered crystals in our tests, it missed measured formation enthalpies by 0.08 eV per atom and volumes by 1.9% on average. Its competing phases and elements may have used any of our builds. Put on one zero, their energies agreed within 0.13 meV per atom in nine of ten, but about one magnetic run in fifty ended in another state."}, "notes": ["The values with spin–orbit coupling rest on a further run, with no atom moved. All the others leave it out.", "The hull is built from a list of measured and predicted phases of these elements, in the same method. Most of those were relaxed by a learned potential and then loosely by DFT, which in a few left the potential's cell as it was.", "In our tests the cohesive energies of 22 transition metals missed by 0.4 eV per atom on average, and a compound carries its elements' errors in proportion.", "The states at the Fermi level are averaged over about 0.1 eV.", "A label such as Nb1 counts that element's sites, in the structure's order.", "Our list of phases has no other structure of this formula, so none was compared."], "structure": {"cell": {"a": 13.176, "b": 3.372, "c": 19.182, "beta": 109.7}, "sites": [["Co", "4i", 0.2279, 0, 0.282], ["Ir", "2a", 0, 0, 0], ["Nb", "4i", 0.2586, 0, 0.5954], ["Nb", "4i", 0.3819, 0, 0.855], ["Se", "4i", 0.0412, 0, 0.8858], ["Se", "4i", 0.1283, 0, 0.4513], ["Se", "4i", 0.1925, 0, 0.0707], ["Se", "4i", 0.19, 0, 0.766], ["Se", "4i", 0.3776, 0, 0.3911], ["Se", "4i", 0.4025, 0, 0.7225]], "relaxed_in": "r²SCAN+rVV10", "before_relaxation": {"source": "a calculated one from the Open Quantum Materials Database", "space_group": "C2/m", "cell": {"a": 13.687, "b": 3.385, "c": 19.286, "beta": 109.92}, "sites": [["Co", "4i", 0.2266, 0, 0.2821], ["Ir", "2a", 0, 0, 0], ["Nb", "4i", 0.2579, 0, 0.5944], ["Nb", "4i", 0.3832, 0, 0.8552], ["Se", "4i", 0.0383, 0, 0.8848], ["Se", "4i", 0.1301, 0, 0.4509], ["Se", "4i", 0.1879, 0, 0.0698], ["Se", "4i", 0.1956, 0, 0.7672], ["Se", "4i", 0.3744, 0, 0.3902], ["Se", "4i", 0.3999, 0, 0.722]]}}, "values": {"formation_energy_eV_per_atom": -0.756, "energy_above_hull_meV_per_atom": 42, "cohesive_energy_eV_per_atom": 4.81, "band_gap_eV": 0.0, "states_at_fermi_level_per_eV_per_atom": 0.2, "unenhanced_sommerfeld_coefficient_mJ_per_K2_per_mol_of_atoms": 0.48, "density_g_per_cm3": 6.74, "volume_Å3_per_atom": 21.12, "magnetic_order": "none", "formation_energy_with_spin_orbit_eV_per_atom": -0.756, "band_gap_with_spin_orbit_eV": 0.0, "states_at_fermi_level_with_spin_orbit_per_eV_per_atom": 0.22, "dimensions_of_bonding": 2, "is_polar": false, "nearest_neighbours_Å": {"Co–Se": 2.34, "Ir–Se": 2.43, "Nb–Se": 2.53}, "neighbours": {"Co": "5 Se (1 at 2.34, 2 at 2.35 and 2 at 2.39 Å) and 4 Nb (2 at 2.85 and 2 at 3.05 Å) [distorted CoSe₅ square pyramid]", "Ir": "4 Se (2 at 2.43 and 2 at 2.44 Å) and 4 Nb at 3.18 Å [IrSe₄ square]", "Nb1": "6 Se at 2.53 to 2.72 Å, 2 Co at 2.85 Å and 2 Nb at 3.37 Å [NbSe₆ octahedron, angles 81 to 103°]", "Nb2": "6 Se (1 at 2.53, 4 at 2.60 and 1 at 2.65 Å), 2 Co at 3.05 Å, 2 Ir at 3.18 Å and 2 Nb at 3.37 Å [NbSe₆ trigonal prism]", "Se1 and Se3": "1 Ir at 2.43 to 2.44 Å and 2 Nb at 2.60 Å", "Se2": "3 Nb (2 at 2.60 and 1 at 2.72 Å)", "Se4": "2 Co at 2.35 Å and 1 Nb at 2.53 Å", "Se5": "1 Co at 2.34 Å and 2 Nb at 2.54 Å", "Se6": "2 Co at 2.39 Å and 2 Nb at 2.53 and 2.65 Å"}, "shortest_distances_of_other_pairs_Å": {"Co–Co": 3.37, "Ir–Ir": 3.37}, "lowest_mixture_of_other_formulas": [{"formula": "CoNb4Se8", "space_group": "P6_3/mmc", "share_of_atoms": 0.513, "formation_energy_eV_per_atom": -0.971, "structure_is_from": "the Materials Project"}, {"formula": "NbIrSe4", "space_group": "Pmn2_1", "share_of_atoms": 0.316, "formation_energy_eV_per_atom": -0.757, "structure_is_by_analogy": true}, {"formula": "Co3Se4", "space_group": "Fd-3m", "share_of_atoms": 0.092, "formation_energy_eV_per_atom": -0.346, "structure_is_from": "the Materials Project"}, {"formula": "CoSe2", "space_group": "Pnnm", "share_of_atoms": 0.079, "formation_energy_eV_per_atom": -0.363, "structure_is_from": "the Materials Project"}], "energy_above_that_mixture_meV_per_atom": 42}, "notes_on_the_results": {"notes": ["DFT reaches this structure both by itself and after a learned potential has taken the relaxation's first steps. No distortion of lower symmetry was looked for, except any that an order of spins or orbitals brings, so the crystal may be unstable against one.", "Through its 5 Se, Co shares edges with 2 Co and 4 Nb. Through its 4 Se, Ir shares edges with 4 Nb. Through its 6 Se, Nb1 shares edges with 2 Co and 4 Nb, and a corner with 1 Nb (Nb–Se–Nb 130°). Through its 6 Se, Nb2 shares edges with 2 Co, 2 Ir and 2 Nb, and a corner with 1 Nb (Nb–Se–Nb 130°).", "The strongest bonds, judged by their lengths, form layers, and the shortest contact between those is Se–Se at 3.49 Å.", "The formation energy is relative to ferromagnetic fcc Co (lower in r²SCAN+rVV10 than its usual form), fcc Ir, bcc Nb and trigonal Se.", "No lower state came from starting with parallel or opposed spins."]}, "run_times": {"relaxation_and_ground_state": ["The learned potential PET-OMat, first guess at the structure, which DFT may not use (19 atoms): 14 s on 4 vCPUs (AMD EPYC).", "r²SCAN+rVV10 single point, 25 runs: from 10 s (19 atoms, 108 k-points, light settings) to 3.2 min (38 atoms, 54 k-points, spin-polarised, light settings) on 16 vCPUs, summing to 20 min.", "r²SCAN+rVV10 relaxation, 5 runs (19 atoms): from 20 s (144 k-points, 2 steps) to 89 s (144 k-points, 10 steps) on 16 vCPUs, summing to 3.5 min.", "r²SCAN+rVV10 single point with band energies (19 atoms, 144 k-points, bands at 177 k-points): 42 s on 16 vCPUs (AMD EPYC).", "r²SCAN+rVV10 single point with density of states (19 atoms, 100 k-points, 800-point k-mesh for the density of states): 32 s on 16 vCPUs (AMD EPYC).", "r²SCAN+rVV10+SOC single point with density of states (19 atoms, 100 k-points, 800-point k-mesh for the density of states): 2.4 min on 16 vCPUs (AMD EPYC).", "Together these used 7.3 vCPU-hours."]}}